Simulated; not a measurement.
{"formula": "Ba8AuSn2", "space_group": "C2/m", "property": "magnetic moments under pressure", "method": {"name": "r²SCAN, from cells of slightly less and more volume with the shape and atoms relaxed, at 0 K", "program": "dft", "known_error": "In our tests of r²SCAN on three strongly magnetic metals, the net moment's fall with pressure was within 12% of the measured one in two of them, but three times too small in YFe₂, and in 29 crystals whose d ln m/d ln V was 1 or more, another meta-GGA found no magnetic order in half, and typically differed by a factor of two in the rest."}, "notes": ["The values leave out spin–orbit coupling.", "The remaining notes are on the crystal's structure and ground state.", "r²SCAN can give a metal moments that are too large, or that the real one lacks, and can choose the wrong order."], "caution": "Some of these results are doubtful; see the notes after them.", "structure": {"cell": {"a": 21.782, "b": 5.81, "c": 8.062, "beta": 103.86}, "sites": [["Ba", "4i", 0.0912, 0, 0.4361], ["Ba", "4i", 0.1567, 0, 0.9592], ["Ba", "4i", 0.2884, 0, 0.6957], ["Ba", "4i", 0.4694, 0, 0.199], ["Au", "2a", 0, 0, 0], ["Sn", "4i", 0.3101, 0, 0.2756]], "relaxed_in": "r²SCAN", "starting_structure": "a calculated one from the Alexandria database"}, "values": {"log_moment_slope_with_log_volume": 1.42, "hydrostatic_bulk_modulus_GPa": 15.7}, "ground_state": {"method": "r²SCAN", "program": "dft", "energy_above_hull_meV_per_atom": 55, "magnetic_order": "ferromagnetic", "kind_of_order_is_decided_in_this_method": false}, "notes_on_the_results": {"notes": ["With 2% less and more volume (steps of 0.02 in ln V), and the shape and atoms relaxed, in the same magnetic order, the pressure changes by +0.33 and −0.30 GPa, which is a bulk modulus of 15.7 GPa. Each 1% of volume changes a by 0.42%, b by 0.12% and c by 0.41%, and the angles too.", "The integral of the spin density's size, which is 0.27 μB per atom, changes by −2.83% when squeezed and by +2.85% when stretched, so d ln m/d ln V is 1.42. The net moment changes by −0.002 and −0.005 μB per formula unit.", "Its elastic constants didn't settle whether the structure is mechanically stable, and these results are for it with its symmetry kept.", "The remaining notes are on the crystal's structure and ground state.", "The magnetic order is undecided, since a rougher run with opposed spins, which are slight within the atomic spheres, ended near or below parallel spins and wasn't followed up.", "A distortion to a lower symmetry shifts atoms by up to 0.05 Å, which is averaged out in the structure that is given."]}, "run_times": {"this_property": ["r²SCAN relaxation in a fixed cell, 9 runs (11 atoms, 200 k-points, spin-polarised): from 78 s (1 step) to 7.1 min (4 steps) on 16 vCPUs, summing to 44 min."]}}